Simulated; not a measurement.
{"formula": "Hf5FeRu4", "space_group": "P4/mmm", "property": "electric field gradients and quadrupole couplings", "method": {"name": "r²SCAN", "program": "dft", "known_error": "In our tests on 74 crystals, none a known magnet or with a U, 83 quadrupole couplings lay typically 10% from the measured ones, but small ones can be far off, and in four salts with nearly degenerate d orbitals Fe's Mössbauer splittings were mostly 1.6 to 3 times too large."}, "notes": ["Spin–orbit coupling is left out, which can move the gradients at and beside Hf. In our tests it moved some heavy elements' by next to nothing, and Bi's in Bi₂Se₃ by over half.", "The gradients are those of the magnetic state, whose order, uneven filling of the orbitals or slight distortion can give a site a gradient or an asymmetry that the structure's symmetry forbids. An NQR line leaves out the hyperfine field of that order, which would split it.", "The remaining notes are on the crystal's structure and ground state.", "r²SCAN puts the magnetic metals Cr, Fe and Co too low in energy beside many of their compounds, so one that has been made can seem unstable, most of all where that element is among its competing phases.", "r²SCAN can give a metal moments that are too large, or that the real one lacks, and can choose the wrong order."], "caution": "Some of these results are doubtful; see the notes after them.", "values": {"sites": null}, "structure": {"cell": {"a": 3.216, "c": 16.038}, "sites": [["Hf", "1a", 0, 0, 0], ["Hf", "2g", 0, 0, 0.2024], ["Hf", "2g", 0, 0, 0.4044], ["Fe", "1d", 0.5, 0.5, 0.5], ["Ru", "2h", 0.5, 0.5, 0.1008], ["Ru", "2h", 0.5, 0.5, 0.3022]], "relaxed_in": "r²SCAN", "starting_structure": "a calculated one from the Alexandria database"}, "ground_state": {"method": "r²SCAN", "program": "dft", "energy_above_hull_meV_per_atom": 13, "magnetic_order": "antiferromagnetic"}, "notes_on_the_results": {"notes": ["The gradients are for atoms at rest. Vzz is the tensor's principal value of largest size, in 10²¹ V/m², and η its asymmetry. C_Q is the size of eQVzz/h, for ¹⁷⁷Hf, which has spin 7/2 and Q = +3370 mb (Stone, IAEA, INDC(NDS)-0833, 2021). A site's number counts its element's sites in the structure's order. None is given as a value, since a gradient at Hf didn't settle.", "The gradient at Hf1 didn't settle, since its Vzz of about +0.33 changes by 0.29 on a coarser mesh of k-points.", "The gradient at Hf2 didn't settle, since its Vzz of about +0.10 changes by 0.27 on a coarser mesh of k-points.", "At Hf3, Vzz = +1.37 along c (towards a neighbouring Hf) and η = 0, so ¹⁷⁷Hf has C_Q = 112 MHz and its highest NQR line at 23.9 MHz.", "Vzz at other sites: Fe +0.39, Ru1 +0.37, Ru2 +0.17. Vzz at Ru is unsure, since it changes much with the k-points.", "At another element's site that isn't called unsure, a coarser mesh of k-points may change the gradient by up to a quarter, or by 0.04 × 10²¹ V/m² where it is small."]}, "run_times": {"this_property": ["r²SCAN single point with electric field gradients, 2 runs (20 atoms, spin-polarised): 66 s (256 k-points) and 2.0 min (578 k-points) on 16 vCPUs (AMD EPYC)."]}}